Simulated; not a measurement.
{"formula": "Y2MgCo", "space_group": "P4/mmm", "property": "Bader charges", "method": {"name": "r²SCAN, with Bader's analysis of the density", "program": "our DFT code", "known_error": "In our tests on over 100 crystals, our DFT code's and VASP's mean charges of an element differed by 0.01 e in the median, and by about 0.3 e at most, in perchlorates, where our DFT code's match a calculation with all the electrons."}, "notes": ["A Bader charge is not an oxidation state: in a salt it's usually smaller, and in an alloy it also counts how the atoms share the space.", "Our own script averages the atoms' charges, and gives any maximum of the density on a bond between two like atoms of a non-metal or metalloid to those atoms.", "Electrons between the atoms, as in an electride, count as an atom's unless the density has a maximum there.", "The remaining notes are on the crystal's structure and ground state.", "r²SCAN can give a metal moments that are too large, or that the real one lacks, and can choose the wrong order."], "values": {"mean_charges_e": {"Y": 1.25, "Mg": -0.54, "Co": -1.95}, "mean_basin_volumes_Å3": {"Y": 19.5, "Mg": 29.4, "Co": 27.6}}, "structure": {"cell": {"a": 3.45, "c": 8.055}, "sites": [["Y", "2g", 0, 0, 0.2976], ["Mg", "1c", 0.5, 0.5, 0], ["Co", "1d", 0.5, 0.5, 0.5]], "relaxed_in": "r²SCAN", "starting_structure": "a calculated one from the Alexandria database"}, "ground_state": {"method": "r²SCAN", "program": "our DFT code", "energy_above_hull_meV_per_atom": 0, "magnetic_order": "ferromagnetic"}, "run_times": {"this_property": ["Our DFT code, r²SCAN single point with Bader charges (4 atoms, 3,136 k-points, spin-polarised): 31 s on 16 vCPUs (Intel Xeon)."]}}